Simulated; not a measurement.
{"material": "Ti(0001) on Li₂SiO₃(100) (lithium metasilicate structure)", "family": "metal films on ceramics with which they would react", "design": {"metal": "Ti(0001)", "substrate": "Li2SiO3(100)"}, "interface": "Ti(0001) on Li₂SiO₃(100) (lithium metasilicate structure)", "metal_structure": "hcp", "model": "A clean film on a clean face, at 0 K. It is strained to a common cell with at least six of its atoms to a layer, and never to a smaller one or a multiple of that, even where the two lattices match, so it usually meets the face at many different sites. The work of adhesion is the work to part them, or twice the metal's surface energy if that is less. The contact angle follows from it by the Young–Dupré equation.", "method": "r²SCAN+rVV10 with PAW at 450 eV, in the DFT code. The learned potential PET-MAD searched for the face's reconstruction and the film's placing, and DFT relaxed the lowest that it found, with the ceramic's lower half held and the film's outer layers rigid. There is no dipole correction. Each material's crystal and surface energy, and an insulator's band edges, were calculated once beforehand, and aren't among this design's timed runs.", "check_against_measurements": {"summary": "This method failed its check. On 45 pairs that would react, changes in the work of adhesion were 1.3 J/m² from those of liquid drops, mostly read at second hand, where 0.45 was allowed and predicting none gives 0.94. Under half of the large changes had the right sign. The drops' works were divided by 0.78, for temperature. A real drop lies on the products of its reaction, while this film lies on the unreacted crystal. The angle was not scored, and the height and any barrier are unchecked.", "properties": {}}, "work_of_adhesion_J_per_m2": 1.04, "work_to_part_J_per_m2": 1.04, "work_to_part_before_sides_relax_J_per_m2": 1.68, "work_to_part_by_PET_MAD_J_per_m2": 1.03, "given_back_as_sides_relax_J_per_m2": {"film": 0.51, "ceramic": 0.12}, "contact_angle_degrees": 124, "metal_surface_energy_J_per_m2": 2.4, "ceramic_surface_energy_mean_of_both_faces_J_per_m2": 0.81, "first_layer_above_highest_ceramic_atom_angstrom": 2.18, "first_layer_to_nearest_ceramic_atom": {"Ti–Li": {"least_angstrom": 2.7, "mean_angstrom": 2.79, "film_atoms": 10, "film_atoms_near_the_least": 10, "near_means_within_angstrom": 0.35}, "Ti–O": {"least_angstrom": 2.13, "mean_angstrom": 2.78, "film_atoms": 10, "film_atoms_near_the_least": 6, "near_means_within_angstrom": 0.35}, "Ti–Si": {"least_angstrom": 3.47, "mean_angstrom": 4.01, "film_atoms": 10, "film_atoms_near_the_least": 6, "near_means_within_angstrom": 0.35}}, "in_the_top_angstrom_of_a_cell_of_the_bare_face": "2 Li and 2 O", "area_angstrom2": 74.5, "film_principal_strains": [0.0528, -0.0471], "angle_as_laid_between_film_shortest_in_plane_bond_and_face_shortest_repeat_degrees": 0.0, "k_mesh": [5, 2, 1], "electron_barrier_with_HSE06_edges_eV": 1.72, "ceramic_HSE06_gap_on_its_mesh_eV": 7.23, "barrier_range_over_the_middle_atoms_eV": 0.33, "barrier_definition": "The bulk's HSE06 conduction edge, lined up on the electrostatic potential at the slab's middle atoms, less the slab's r²SCAN+rVV10 Fermi level. The range is the span of those atoms' line-ups. That span is between single sites of a thin, relaxed slab, and isn't the mean's error. In 173 test designs the innermost atoms alone moved the mean by at most about 0.25 eV.", "bulk_HSE06_and_r2SCAN_edges_seconds_on_16_CPUs": 12, "crystals": ["Li₂SiO₃ is indexed in Cmc21, with a = 9.319 Å, b = 5.339 Å, c = 4.650 Å, as DFT relaxed it. It started from the Crystallography Open Database's entry 1572506, which PET-MAD relaxed first."], "structure_relaxed_by_PET_MAD": {"cell_angstrom": [[-5.339, 0.0, 0.0], [0.0, -13.951, 0.0], [0.0, 0.0, 28.01]], "elements": ["Li", "Li", "Li", "Li", "Li", "Li", "O", "O", "O", "O", "O", "O", "Si", "Si", "Si", "Si", "Si", "Si", "O", "O", "O", "O", "O", "O", "O", "O", "O", "O", "O", "O", "Li", "Li", "Li", "Li", "Li", "Li", "Li", "Li", "Li", "Li", "Li", "Li", "O", "O", "O", "O", "O", "O", "Si", "Si", "Si", "Si", "Si", "Si", "O", "O", "O", "O", "O", "O", "O", "O", "O", "O", "O", "O", "Li", "Li", "Li", "Li", "Li", "Li", "Ti", "Ti", "Ti", "Ti", "Ti", "Ti", "Ti", "Ti", "Ti", "Ti", "Ti", "Ti", "Ti", "Ti", "Ti", "Ti", "Ti", "Ti", "Ti", "Ti", "Ti", "Ti", "Ti", "Ti", "Ti", "Ti", "Ti", "Ti", "Ti", "Ti", "Ti", "Ti", "Ti", "Ti", "Ti", "Ti", "Ti", "Ti", "Ti", "Ti"], "positions_angstrom": [[-4.538, -6.996, 5.5], [-4.538, -2.346, 5.5], [-4.538, -11.646, 5.5], [-0.801, -9.321, 5.5], [-0.801, -4.671, 5.5], [-0.801, -0.02, 5.5], [-4.352, -8.863, 5.651], [-4.352, -4.212, 5.651], [-4.352, -13.513, 5.651], [-0.987, -6.538, 5.651], [-0.987, -1.887, 5.651], [-0.987, -11.188, 5.651], [-1.743, -6.943, 6.988], [-1.743, -2.292, 6.988], [-1.743, -11.593, 6.988], [-3.597, -9.268, 6.988], [-3.597, -4.618, 6.988], [-3.597, -13.919, 6.988], [-2.046, -8.6, 6.983], [-2.046, -3.95, 6.983], [-2.046, -13.251, 6.983], [-3.294, -6.275, 6.983], [-3.294, -1.625, 6.983], [-3.294, -10.926, 6.983], [-1.012, -6.565, 8.359], [-1.012, -1.914, 8.359], [-1.012, -11.215, 8.359], [-4.328, -8.89, 8.359], [-4.328, -4.24, 8.359], [-4.328, -13.541, 8.359], [-0.838, -9.295, 8.622], [-0.838, -4.645, 8.622], [-0.838, -13.946, 8.622], [-4.501, -6.97, 8.622], [-4.501, -2.32, 8.622], [-4.501, -11.621, 8.622], [-1.87, -6.967, 9.99], [-1.818, -2.362, 9.998], [-1.849, -11.626, 10.006], [-3.529, -9.333, 9.986], [-3.504, -4.643, 10.012], [-3.482, -13.954, 9.998], [-1.723, -8.89, 10.343], [-1.655, -4.267, 10.36], [-1.656, -13.506, 10.359], [-3.702, -6.53, 10.346], [-3.628, -1.92, 10.364], [-3.695, -11.23, 10.356], [-4.436, -6.984, 11.673], [-4.426, -2.337, 11.67], [-4.451, -11.592, 11.703], [-0.935, -9.315, 11.651], [-0.908, -4.61, 11.717], [-0.898, -13.97, 11.671], [-4.745, -8.631, 11.59], [-4.687, -3.988, 11.692], [-4.715, -13.252, 11.753], [-0.614, -6.266, 11.783], [-0.621, -1.666, 11.581], [-0.671, -10.968, 11.677], [-3.633, -6.769, 13.051], [-3.776, -1.907, 13.076], [-3.724, -11.074, 13.046], [-1.61, -8.905, 13.044], [-1.654, -4.103, 13.057], [-1.653, -13.743, 13.078], [-3.476, -9.153, 13.025], [-3.5, -4.786, 13.341], [-3.552, -0.013, 13.219], [-1.758, -6.991, 13.205], [-1.912, -2.156, 13.164], [-1.886, -11.731, 13.323], [-1.239, -3.882, 15.16], [-4.36, -2.034, 15.134], [-0.985, -6.476, 15.948], [-3.864, -4.612, 16.074], [-1.593, -9.036, 15.162], [-3.742, -7.23, 15.21], [-1.187, -11.582, 16.075], [-3.947, -10.749, 15.179], [-1.127, -14.133, 15.185], [-3.728, -13.368, 15.956], [-2.078, -4.763, 17.917], [-5.097, -3.231, 17.8], [-2.352, -7.575, 17.82], [-4.906, -6.23, 18.04], [-2.439, -10.22, 17.81], [-5.139, -8.976, 17.385], [-2.236, -13.241, 18.021], [-4.763, -11.729, 17.942], [-2.465, -2.037, 17.234], [-5.004, -14.552, 17.818], [-1.152, -3.342, 20.197], [-3.821, -1.947, 20.197], [-1.152, -6.132, 20.197], [-3.821, -4.737, 20.197], [-1.152, -8.922, 20.197], [-3.821, -7.527, 20.197], [-1.152, -11.713, 20.197], [-3.821, -10.318, 20.197], [-1.152, -14.503, 20.197], [-3.821, -13.108, 20.197], [-2.042, -4.737, 22.51], [-4.711, -3.342, 22.51], [-2.042, -7.527, 22.51], [-4.711, -6.132, 22.51], [-2.042, -10.318, 22.51], [-4.711, -8.922, 22.51], [-2.042, -13.108, 22.51], [-4.711, -11.713, 22.51], [-2.042, -1.947, 22.51], [-4.711, -14.503, 22.51]]}, "structure_relaxed_by_DFT": {"cell_angstrom": [[-5.339, 0.0, 0.0], [0.0, -13.951, 0.0], [0.0, 0.0, 28.01]], "elements": ["Li", "Li", "Li", "Li", "Li", "Li", "O", "O", "O", "O", "O", "O", "Si", "Si", "Si", "Si", "Si", "Si", "O", "O", "O", "O", "O", "O", "O", "O", "O", "O", "O", "O", "Li", "Li", "Li", "Li", "Li", "Li", "Li", "Li", "Li", "Li", "Li", "Li", "O", "O", "O", "O", "O", "O", "Si", "Si", "Si", "Si", "Si", "Si", "O", "O", "O", "O", "O", "O", "O", "O", "O", "O", "O", "O", "Li", "Li", "Li", "Li", "Li", "Li", "Ti", "Ti", "Ti", "Ti", "Ti", "Ti", "Ti", "Ti", "Ti", "Ti", "Ti", "Ti", "Ti", "Ti", "Ti", "Ti", "Ti", "Ti", "Ti", "Ti", "Ti", "Ti", "Ti", "Ti", "Ti", "Ti", "Ti", "Ti", "Ti", "Ti", "Ti", "Ti", "Ti", "Ti", "Ti", "Ti", "Ti", "Ti", "Ti", "Ti"], "positions_angstrom": [[-4.538, -6.996, 5.5], [-4.538, -2.346, 5.5], [-4.538, -11.646, 5.5], [-0.801, -9.321, 5.5], [-0.801, -4.671, 5.5], [-0.801, -0.02, 5.5], [-4.352, -8.863, 5.651], [-4.352, -4.212, 5.651], [-4.352, -13.513, 5.651], [-0.987, -6.538, 5.651], [-0.987, -1.887, 5.651], [-0.987, -11.188, 5.651], [-1.743, -6.943, 6.988], [-1.743, -2.292, 6.988], [-1.743, -11.593, 6.988], [-3.597, -9.268, 6.988], [-3.597, -4.618, 6.988], [-3.597, -13.919, 6.988], [-2.046, -8.6, 6.983], [-2.046, -3.95, 6.983], [-2.046, -13.251, 6.983], [-3.294, -6.275, 6.983], [-3.294, -1.625, 6.983], [-3.294, -10.926, 6.983], [-1.012, -6.565, 8.359], [-1.012, -1.914, 8.359], [-1.012, -11.215, 8.359], [-4.328, -8.89, 8.359], [-4.328, -4.24, 8.359], [-4.328, -13.541, 8.359], [-0.838, -9.295, 8.622], [-0.838, -4.645, 8.622], [-0.838, -13.946, 8.622], [-4.501, -6.97, 8.622], [-4.501, -2.32, 8.622], [-4.501, -11.621, 8.622], [-1.864, -6.962, 10.024], [-1.82, -2.361, 10.008], [-1.852, -11.608, 10.028], [-3.542, -9.336, 10.007], [-3.506, -4.639, 10.029], [-3.49, -13.933, 10.03], [-1.726, -8.904, 10.321], [-1.65, -4.266, 10.319], [-1.654, -13.494, 10.326], [-3.706, -6.53, 10.321], [-3.628, -1.915, 10.338], [-3.717, -11.237, 10.324], [-4.45, -6.98, 11.651], [-4.433, -2.326, 11.649], [-4.457, -11.585, 11.693], [-0.948, -9.305, 11.652], [-0.904, -4.602, 11.685], [-0.91, -13.968, 11.648], [-4.758, -8.625, 11.554], [-4.688, -3.978, 11.644], [-4.732, -13.243, 11.726], [-0.626, -6.26, 11.725], [-0.624, -1.659, 11.53], [-0.672, -10.953, 11.67], [-3.649, -6.767, 13.021], [-3.8, -1.891, 13.05], [-3.682, -11.07, 13.0], [-1.628, -8.858, 13.023], [-1.662, -4.091, 13.004], [-1.697, -13.765, 13.031], [-3.502, -9.126, 13.014], [-3.485, -4.758, 13.283], [-3.6, 0.019, 13.243], [-1.76, -6.931, 13.218], [-1.922, -2.135, 13.127], [-1.884, -11.762, 13.283], [-1.198, -3.846, 15.123], [-4.377, -2.028, 15.108], [-1.079, -6.429, 15.901], [-3.832, -4.586, 15.951], [-1.611, -9.013, 15.143], [-3.798, -7.198, 15.196], [-1.105, -11.559, 15.925], [-3.827, -10.782, 15.163], [-1.207, -14.163, 15.162], [-3.83, -13.363, 15.922], [-2.06, -4.728, 17.859], [-5.0, -3.269, 17.784], [-2.282, -7.624, 17.822], [-4.765, -6.233, 17.896], [-2.31, -10.254, 17.801], [-5.093, -8.972, 17.369], [-2.082, -13.215, 17.864], [-4.737, -11.686, 17.883], [-2.451, -2.012, 17.269], [-4.965, -14.612, 17.812], [-1.099, -3.363, 20.111], [-3.769, -1.968, 20.111], [-1.099, -6.153, 20.111], [-3.769, -4.758, 20.111], [-1.099, -8.944, 20.111], [-3.769, -7.549, 20.111], [-1.099, -11.734, 20.111], [-3.769, -10.339, 20.111], [-1.099, -14.524, 20.111], [-3.769, -13.129, 20.111], [-1.989, -4.758, 22.424], [-4.659, -3.363, 22.424], [-1.989, -7.549, 22.424], [-4.659, -6.153, 22.424], [-1.989, -10.339, 22.424], [-4.659, -8.944, 22.424], [-1.989, -13.129, 22.424], [-4.659, -11.734, 22.424], [-1.989, -1.968, 22.424], [-4.659, -14.524, 22.424]]}, "notes_on_the_results": {"warnings": ["By PET-MAD's energies of known phases, these two would react, by 0.34 eV an atom. This is their contact before any new phase has grown."]}, "run_times": ["search of a film's placings with PET-MAD (112 atoms): 154 s on 16 vCPUs (AMD EPYC).", "r²SCAN+rVV10 relaxation of a slab, 5 runs (40 to 112 atoms): 33 to 451 s each on 16 vCPUs (AMD EPYC).", "r²SCAN+rVV10 levels of a slab (112 atoms): 163 s on 16 vCPUs (Intel Xeon)."]}